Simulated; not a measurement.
{"formula": "Au5Zn6", "space_group": "Immm", "property": "relaxed structure and formation energy", "method": {"name": "r²SCAN", "program": "our DFT code", "known_error": "On alloys and other crystals with few anions or none in our tests, it missed measured formation enthalpies by 0.05 eV per atom and volumes by 1.5% on average. Its competing phases and elements may have used any of our builds. Put on one zero, their energies agreed within 0.13 meV per atom in nine of ten, but about one magnetic run in fifty ended in another state."}, "notes": ["A learned potential took the relaxation's first steps, and DFT finished it. No distortion of lower symmetry was looked for, except any that an order of spins or orbitals brings, so the crystal may be unstable against one.", "The values with spin–orbit coupling rest on a further run, with no atom moved. All the others leave it out. In our tests on six compounds, our DFT code and VASP differed by 0.01 eV per atom on average in the coupling's effect on the formation energy.", "The hull is built from a list of measured and predicted phases of these elements, in the same method. Most of those were relaxed by a learned potential and then loosely by DFT, which in a few left the potential's cell as it was.", "In our tests the cohesive energies of 22 transition metals missed by 0.4 eV per atom on average, and a compound carries its elements' errors in proportion.", "The states at the Fermi level are averaged over about 0.1 eV.", "A label such as Au1 counts that element's sites, in the structure's order.", "The formation energy is relative to fcc Au and hcp Zn.", "Our list of phases has no other structure of this formula, so none was compared."], "values": {"formation_energy_eV_per_atom": -0.207, "energy_above_hull_meV_per_atom": 16, "cohesive_energy_eV_per_atom": 2.57, "band_gap_eV": 0.0, "states_at_fermi_level_per_eV_per_atom": 0.27, "unenhanced_sommerfeld_coefficient_mJ_per_K2_per_mol_of_atoms": 0.64, "density_g_per_cm3": 12.79, "volume_Å3_per_atom": 16.26, "magnetic_order": "none", "formation_energy_with_spin_orbit_eV_per_atom": -0.217, "band_gap_with_spin_orbit_eV": 0.0, "states_at_fermi_level_with_spin_orbit_per_eV_per_atom": 0.27, "dimensions_of_bonding": 3, "is_polar": false, "nearest_neighbours_Å": {"Au–Zn": 2.62}, "neighbours": {"Au1": "8 Zn (4 at 2.62 and 4 at 2.76 Å) and 4 Au at 3.07 Å [cuboctahedron]", "Au2": "8 Zn (2 at 2.62, 4 at 2.64 and 2 at 2.87 Å) and 2 Au at 2.99 Å", "Au3": "8 Zn (2 at 2.70, 4 at 2.77 and 2 at 2.79 Å) and 4 Au (2 at 2.99 and 2 at 3.07 Å)", "Zn1": "6 Au (2 at 2.62, 2 at 2.76 and 2 at 2.79 Å) and 5 Zn (4 at 2.92 and 1 at 3.04 Å)", "Zn2": "7 Au at 2.62 to 2.87 Å and 3 Zn (2 at 2.92 and 1 at 3.05 Å)"}, "lowest_mixture_of_other_formulas": [{"formula": "AuZn", "space_group": "P2_13", "share_of_atoms": 0.818, "formation_energy_eV_per_atom": -0.232, "structure_is_by_analogy": true}, {"formula": "AuZn3", "space_group": "Pm-3n", "share_of_atoms": 0.182, "formation_energy_eV_per_atom": -0.18, "structure_is_from": "the Materials Project"}], "energy_above_that_mixture_meV_per_atom": 16}, "structure": {"cell": {"a": 4.306, "b": 6.499, "c": 12.782}, "sites": [["Au", "2a", 0, 0, 0], ["Au", "4i", 0, 0, 0.3336], ["Au", "4j", 0.5, 0, 0.1714], ["Zn", "4h", 0, 0.2342, 0.5], ["Zn", "8l", 0, 0.2652, 0.1541]], "relaxed_in": "r²SCAN", "before_relaxation": {"source": "a calculated one from the Alexandria database", "space_group": "Immm", "cell": {"a": 4.387, "b": 6.466, "c": 13.122}, "sites": [["Au", "2a", 0, 0, 0], ["Au", "4i", 0, 0, 0.3342], ["Au", "4j", 0.5, 0, 0.1711], ["Zn", "4h", 0, 0.2339, 0.5], ["Zn", "8l", 0, 0.263, 0.1554]]}}, "notes_on_the_results": {"notes": ["The AuZn in the mixture lies 10 meV per atom below a measured form, which is in space group Pm-3m (COD 1510322).", "The relaxed crystal is itself among the listed phases, one from Alexandria.", "No lower state came from starting with parallel spins."]}, "run_times": {"relaxation_and_ground_state": ["The learned potential PET-MAD, first guess at the structure, which DFT may not use (11 atoms): 14 s on 4 vCPUs (AMD EPYC).", "Our DFT code, r²SCAN single point, 5 runs (11 atoms): from 10 s (192 k-points, light settings) to 22 s (480 k-points) on 4 vCPUs (AMD EPYC), summing to 81 s.", "Our DFT code, r²SCAN relaxation, 2 runs (11 atoms, 6 steps): 8 s (192 k-points) and 22 s (480 k-points) on 16 vCPUs (AMD EPYC).", "Our DFT code, r²SCAN single point with band energies (11 atoms, 243 k-points, bands at 192 k-points): 13 s on 16 vCPUs (AMD EPYC).", "Our DFT code, r²SCAN single point with density of states (11 atoms, 135 k-points, 1,080-point k-mesh for the density of states): 12 s on 16 vCPUs (AMD EPYC).", "Our DFT code, r²SCAN+SOC single point with density of states (11 atoms, 135 k-points, 1,080-point k-mesh for the density of states): 34 s on 16 vCPUs (AMD EPYC).", "Together these used 30 vCPU-minutes."]}}